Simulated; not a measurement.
{"series": "On α-AlF₃(01-12) at its sixfold site, one Al atom takes one SCH₃ after another", "what_changes": "their number", "about": "These values are gathered from the members' own records, and the series may have further members that aren't given here. A pair of members is compared in the methods that have both. The methods disagree on it if two put it in opposite orders, each by more than any stated margin, and it's otherwise too close to tell if one is within that margin. Signs are counted likewise. A percentage is null where the mean size is within the margin. Agreement between methods doesn't show that they're right.", "quantities": [{"quantity": "the energy to take up the last ligand from its acid, in eV", "methods_and_checks": ["A model of a step in thermal atomic layer etching. Materials and reagents are varied systematically, so this pair needn't be a known or workable etch. Each value is the energy of its equation's right side less the left, so a large positive one is a very unfavourable step. What isn't in square brackets is a gas. Each gas is the one written molecule, though some would condense or form dimers, as those of Al and Ga do strongly. Plane-wave PAW DFT, with no zero-point terms. Learned potentials proposed the structures, r²SCAN+rVV10 converged them, and any other method is a single point on those. RPBE has no dispersion term, so can put a state that dispersion binds, as it does a large adsorbed molecule, far too high. This sort missed our check against the temperatures at which chlorosilanes and TiCl₄ begin to etch fluoride powders, which tests only an order. Over 17 cases, the energy of an atom's whole removal from one flat face in r²SCAN+rVV10 put 28 of 38 like pairs (74%) in the measured order, where the mark was 75% and chance gives 50%. Those cases rest on seven slabs, and no other ligand or sort of surface was tested. With two or more ligands on the atom, one search alone can miss a far lower form. "], "members": [{"member": "1", "note": "[surface] + CH₃SH → [Al with 1 SCH₃] + HF.", "r²SCAN+rVV10": 0.79, "HSE06-D3(BJ)": 0.67, "rev-vdW-DF2": 0.74, "RPBE": 1.1, "ωB97M-V": 0.77}, {"member": "2", "note": "[Al with 1 SCH₃] + CH₃SH → [Al with 2 SCH₃] + HF.", "r²SCAN+rVV10": 0.72, "HSE06-D3(BJ)": 0.51, "rev-vdW-DF2": 0.7, "RPBE": 1.19, "ωB97M-V": 0.69}, {"member": "3", "note": "[Al with 2 SCH₃] + CH₃SH → [Al with 3 SCH₃] + HF. By a learned potential, the surface with 3 SCH₃ on its Al atom and 3 F fewer is metastable by about 1.1 eV.", "r²SCAN+rVV10": 1.97, "HSE06-D3(BJ)": 1.68, "rev-vdW-DF2": 1.74, "RPBE": 1.81, "ωB97M-V": 1.93}], "agreement": {"margin": 0.03, "all methods but RPBE": {"on_each_member's_sign": {"agree": 3, "disagree": 0}, "on_each_pair's_order": {"agree": 3, "disagree": 0}}, "all methods": {"on_each_member's_sign": {"agree": 3, "disagree": 0}, "on_each_pair's_order": {"agree": 2, "disagree": 1}}, "HSE06-D3(BJ) against r²SCAN+rVV10": {"on_each_member's_sign": {"agree": 3, "disagree": 0}, "on_each_pair's_order": {"agree": 3, "disagree": 0}, "mean_difference": -0.207, "mean_absolute_difference_as_percent_of_the_mean_size": 17.8, "mean_absolute_difference_in_changes_between_members_as_percent_of_their_mean_size": 13.6}, "rev-vdW-DF2 against r²SCAN+rVV10": {"on_each_member's_sign": {"agree": 3, "disagree": 0}, "on_each_pair's_order": {"agree": 3, "disagree": 0}, "mean_difference": -0.1, "mean_absolute_difference_as_percent_of_the_mean_size": 8.6, "mean_absolute_difference_in_changes_between_members_as_percent_of_their_mean_size": 16.8}, "ωB97M-V against r²SCAN+rVV10": {"on_each_member's_sign": {"agree": 3, "disagree": 0}, "on_each_pair's_order": {"agree": 3, "disagree": 0}, "mean_difference": -0.03, "mean_absolute_difference_as_percent_of_the_mean_size": 2.6, "mean_absolute_difference_in_changes_between_members_as_percent_of_their_mean_size": 1.6}, "RPBE against r²SCAN+rVV10": {"on_each_member's_sign": {"agree": 3, "disagree": 0}, "on_each_pair's_order": {"agree": 2, "disagree": 1}, "mean_difference": 0.207, "mean_absolute_difference_as_percent_of_the_mean_size": 27.0, "mean_absolute_difference_in_changes_between_members_as_percent_of_their_mean_size": 50.4}}}, {"quantity": "the energy for the atom to leave with its ligands, in eV", "methods_and_checks": ["A model of a step in thermal atomic layer etching. Materials and reagents are varied systematically, so this pair needn't be a known or workable etch. Each value is the energy of its equation's right side less the left, so a large positive one is a very unfavourable step. What isn't in square brackets is a gas. Each gas is the one written molecule, though some would condense or form dimers, as those of Al and Ga do strongly. Plane-wave PAW DFT, with no zero-point terms. Learned potentials proposed the structures, r²SCAN+rVV10 converged them, and any other method is a single point on those. RPBE has no dispersion term, so can put a state that dispersion binds, as it does a large adsorbed molecule, far too high. This sort missed our check against the temperatures at which chlorosilanes and TiCl₄ begin to etch fluoride powders, which tests only an order. Over 17 cases, the energy of an atom's whole removal from one flat face in r²SCAN+rVV10 put 28 of 38 like pairs (74%) in the measured order, where the mark was 75% and chance gives 50%. Those cases rest on seven slabs, and no other ligand or sort of surface was tested. With two or more ligands on the atom, one search alone can miss a far lower form. "], "members": [{"member": "1", "note": "[Al with 1 SCH₃] → [vacancy] + AlF₂(SCH₃). In r²SCAN+rVV10 the vacancy can heal by 0.8 eV.", "r²SCAN+rVV10": 5.69, "HSE06-D3(BJ)": 5.27, "rev-vdW-DF2": 4.78, "RPBE": 2.9, "ωB97M-V": 5.49}, {"member": "2", "note": "[Al with 2 SCH₃] → [vacancy] + AlF(SCH₃)₂. In r²SCAN+rVV10 the vacancy can heal by 0.8 eV.", "r²SCAN+rVV10": 5.74, "HSE06-D3(BJ)": 5.43, "rev-vdW-DF2": 4.83, "RPBE": 2.47, "ωB97M-V": 5.58}, {"member": "3", "note": "[Al with 3 SCH₃] → [vacancy] + Al(SCH₃)₃. By a learned potential, the surface with 3 SCH₃ on its Al atom and 3 F fewer is metastable by about 1.1 eV. In r²SCAN+rVV10 the vacancy can heal by 0.8 eV.", "r²SCAN+rVV10": 4.55, "HSE06-D3(BJ)": 4.4, "rev-vdW-DF2": 3.85, "RPBE": 1.45, "ωB97M-V": 4.43}], "agreement": {"margin": 0.03, "all methods but RPBE": {"on_each_member's_sign": {"agree": 3, "disagree": 0}, "on_each_pair's_order": {"agree": 3, "disagree": 0}}, "all methods": {"on_each_member's_sign": {"agree": 3, "disagree": 0}, "on_each_pair's_order": {"agree": 2, "disagree": 1}}, "HSE06-D3(BJ) against r²SCAN+rVV10": {"on_each_member's_sign": {"agree": 3, "disagree": 0}, "on_each_pair's_order": {"agree": 3, "disagree": 0}, "mean_difference": -0.293, "mean_absolute_difference_as_percent_of_the_mean_size": 5.5, "mean_absolute_difference_in_changes_between_members_as_percent_of_their_mean_size": 22.7}, "rev-vdW-DF2 against r²SCAN+rVV10": {"on_each_member's_sign": {"agree": 3, "disagree": 0}, "on_each_pair's_order": {"agree": 3, "disagree": 0}, "mean_difference": -0.84, "mean_absolute_difference_as_percent_of_the_mean_size": 15.8, "mean_absolute_difference_in_changes_between_members_as_percent_of_their_mean_size": 17.6}, "ωB97M-V against r²SCAN+rVV10": {"on_each_member's_sign": {"agree": 3, "disagree": 0}, "on_each_pair's_order": {"agree": 3, "disagree": 0}, "mean_difference": -0.16, "mean_absolute_difference_as_percent_of_the_mean_size": 3.0, "mean_absolute_difference_in_changes_between_members_as_percent_of_their_mean_size": 6.7}, "RPBE against r²SCAN+rVV10": {"on_each_member's_sign": {"agree": 3, "disagree": 0}, "on_each_pair's_order": {"agree": 2, "disagree": 1}, "mean_difference": -3.05, "mean_absolute_difference_as_percent_of_the_mean_size": 57.3, "mean_absolute_difference_in_changes_between_members_as_percent_of_their_mean_size": 40.3}}}, {"quantity": "the energy of the whole removal from this site, in eV", "methods_and_checks": ["A model of a step in thermal atomic layer etching. Materials and reagents are varied systematically, so this pair needn't be a known or workable etch. Each value is the energy of its equation's right side less the left, so a large positive one is a very unfavourable step. What isn't in square brackets is a gas. Each gas is the one written molecule, though some would condense or form dimers, as those of Al and Ga do strongly. Plane-wave PAW DFT, with no zero-point terms. Learned potentials proposed the structures, r²SCAN+rVV10 converged them, and any other method is a single point on those. RPBE has no dispersion term, so can put a state that dispersion binds, as it does a large adsorbed molecule, far too high. This sort missed our check against the temperatures at which chlorosilanes and TiCl₄ begin to etch fluoride powders, which tests only an order. Over 17 cases, the energy of an atom's whole removal from one flat face in r²SCAN+rVV10 put 28 of 38 like pairs (74%) in the measured order, where the mark was 75% and chance gives 50%. Those cases rest on seven slabs, and no other ligand or sort of surface was tested. With two or more ligands on the atom, one search alone can miss a far lower form. "], "members": [{"member": "1", "note": "[surface] + CH₃SH → [vacancy] + AlF₂(SCH₃) + HF. In r²SCAN+rVV10 the vacancy can heal by 0.8 eV.", "r²SCAN+rVV10": 6.48, "HSE06-D3(BJ)": 5.93, "rev-vdW-DF2": 5.51, "RPBE": 3.99, "ωB97M-V": 6.25}, {"member": "2", "note": "[surface] + 2 CH₃SH → [vacancy] + AlF(SCH₃)₂ + 2 HF. In r²SCAN+rVV10 the vacancy can heal by 0.8 eV.", "r²SCAN+rVV10": 7.25, "HSE06-D3(BJ)": 6.6, "rev-vdW-DF2": 6.27, "RPBE": 4.76, "ωB97M-V": 7.04}, {"member": "3", "note": "[surface] + 3 CH₃SH → [vacancy] + Al(SCH₃)₃ + 3 HF. In r²SCAN+rVV10 the vacancy can heal by 0.8 eV.", "r²SCAN+rVV10": 8.03, "HSE06-D3(BJ)": 7.25, "rev-vdW-DF2": 7.02, "RPBE": 5.54, "ωB97M-V": 7.82}], "agreement": {"margin": 0.03, "all methods but RPBE": {"on_each_member's_sign": {"agree": 3, "disagree": 0}, "on_each_pair's_order": {"agree": 3, "disagree": 0}}, "all methods": {"on_each_member's_sign": {"agree": 3, "disagree": 0}, "on_each_pair's_order": {"agree": 3, "disagree": 0}}, "HSE06-D3(BJ) against r²SCAN+rVV10": {"on_each_member's_sign": {"agree": 3, "disagree": 0}, "on_each_pair's_order": {"agree": 3, "disagree": 0}, "mean_difference": -0.66, "mean_absolute_difference_as_percent_of_the_mean_size": 9.1, "mean_absolute_difference_in_changes_between_members_as_percent_of_their_mean_size": 14.8}, "rev-vdW-DF2 against r²SCAN+rVV10": {"on_each_member's_sign": {"agree": 3, "disagree": 0}, "on_each_pair's_order": {"agree": 3, "disagree": 0}, "mean_difference": -0.987, "mean_absolute_difference_as_percent_of_the_mean_size": 13.6, "mean_absolute_difference_in_changes_between_members_as_percent_of_their_mean_size": 2.6}, "ωB97M-V against r²SCAN+rVV10": {"on_each_member's_sign": {"agree": 3, "disagree": 0}, "on_each_pair's_order": {"agree": 3, "disagree": 0}, "mean_difference": -0.217, "mean_absolute_difference_as_percent_of_the_mean_size": 3.0, "mean_absolute_difference_in_changes_between_members_as_percent_of_their_mean_size": 1.3}, "RPBE against r²SCAN+rVV10": {"on_each_member's_sign": {"agree": 3, "disagree": 0}, "on_each_pair's_order": {"agree": 3, "disagree": 0}, "mean_difference": -2.49, "mean_absolute_difference_as_percent_of_the_mean_size": 34.3, "mean_absolute_difference_in_changes_between_members_as_percent_of_their_mean_size": 0.0}}}, {"quantity": "the energy of the whole removal from the bulk crystal, in eV", "methods_and_checks": ["A model of a step in thermal atomic layer etching. Materials and reagents are varied systematically, so this pair needn't be a known or workable etch. Each value is the energy of its equation's right side less the left, so a large positive one is a very unfavourable step. What isn't in square brackets is a gas. Each gas is the one written molecule, though some would condense or form dimers, as those of Al and Ga do strongly. Plane-wave PAW DFT, with no zero-point terms. Learned potentials proposed the structures, r²SCAN+rVV10 converged them, and any other method is a single point on those. RPBE has no dispersion term, so can put a state that dispersion binds, as it does a large adsorbed molecule, far too high. This sort missed our check against the temperatures at which chlorosilanes and TiCl₄ begin to etch fluoride powders, which tests only an order. Over 17 cases, the energy of an atom's whole removal from one flat face in r²SCAN+rVV10 put 28 of 38 like pairs (74%) in the measured order, where the mark was 75% and chance gives 50%. Those cases rest on seven slabs, and no other ligand or sort of surface was tested. With two or more ligands on the atom, one search alone can miss a far lower form. "], "members": [{"member": "1", "note": "[Al's share of the crystal] + CH₃SH → AlF₂(SCH₃) + HF.", "r²SCAN+rVV10": 4.15, "HSE06-D3(BJ)": 3.77, "rev-vdW-DF2": 3.53, "RPBE": 2.49, "ωB97M-V": 3.98}, {"member": "2", "note": "[Al's share of the crystal] + 2 CH₃SH → AlF(SCH₃)₂ + 2 HF.", "r²SCAN+rVV10": 4.92, "HSE06-D3(BJ)": 4.43, "rev-vdW-DF2": 4.29, "RPBE": 3.25, "ωB97M-V": 4.77}, {"member": "3", "note": "[Al's share of the crystal] + 3 CH₃SH → Al(SCH₃)₃ + 3 HF.", "r²SCAN+rVV10": 5.7, "HSE06-D3(BJ)": 5.09, "rev-vdW-DF2": 5.04, "RPBE": 4.04, "ωB97M-V": 5.55}], "agreement": {"margin": 0.03, "all methods but RPBE": {"on_each_member's_sign": {"agree": 3, "disagree": 0}, "on_each_pair's_order": {"agree": 3, "disagree": 0}}, "all methods": {"on_each_member's_sign": {"agree": 3, "disagree": 0}, "on_each_pair's_order": {"agree": 3, "disagree": 0}}, "HSE06-D3(BJ) against r²SCAN+rVV10": {"on_each_member's_sign": {"agree": 3, "disagree": 0}, "on_each_pair's_order": {"agree": 3, "disagree": 0}, "mean_difference": -0.493, "mean_absolute_difference_as_percent_of_the_mean_size": 10.0, "mean_absolute_difference_in_changes_between_members_as_percent_of_their_mean_size": 14.8}, "rev-vdW-DF2 against r²SCAN+rVV10": {"on_each_member's_sign": {"agree": 3, "disagree": 0}, "on_each_pair's_order": {"agree": 3, "disagree": 0}, "mean_difference": -0.637, "mean_absolute_difference_as_percent_of_the_mean_size": 12.9, "mean_absolute_difference_in_changes_between_members_as_percent_of_their_mean_size": 2.6}, "ωB97M-V against r²SCAN+rVV10": {"on_each_member's_sign": {"agree": 3, "disagree": 0}, "on_each_pair's_order": {"agree": 3, "disagree": 0}, "mean_difference": -0.157, "mean_absolute_difference_as_percent_of_the_mean_size": 3.2, "mean_absolute_difference_in_changes_between_members_as_percent_of_their_mean_size": 1.3}, "RPBE against r²SCAN+rVV10": {"on_each_member's_sign": {"agree": 3, "disagree": 0}, "on_each_pair's_order": {"agree": 3, "disagree": 0}, "mean_difference": -1.66, "mean_absolute_difference_as_percent_of_the_mean_size": 33.8, "mean_absolute_difference_in_changes_between_members_as_percent_of_their_mean_size": 0.6}}}]}